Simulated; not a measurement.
{"formula": "Hf4NiPt3", "space_group": "Pm", "property": "electric field gradients and quadrupole couplings", "method": {"name": "r²SCAN", "program": "our DFT code", "known_error": "These runs use's own PAW data, which differ from the ground state's."}, "notes": ["The gradients are for atoms at rest. Vzz is the tensor's principal value of largest size. A coupling is the size of eQVzz/h, for the isotope's tabulated quadrupole moment Q (Stone, IAEA, INDC(NDS)-0833, 2021). A site's number counts its element's sites in the structure's order.", "Spin–orbit coupling is left out, which can move the gradients at and beside Hf and Pt. In our tests it moved some heavy elements' by next to nothing, and Bi's in Bi₂Se₃ by over half."], "caution": "Some of these results are doubtful; see the notes after them.", "values": {"sites": {"Hf1": {"Vzz_1e21_V_per_m2": 11.3, "asymmetry": 0.97, "isotope": "177Hf", "quadrupole_coupling_size_MHz": 922, "highest_NQR_line_MHz": 178}, "Hf2": {"Vzz_1e21_V_per_m2": 16.8, "asymmetry": 0.61, "isotope": "177Hf", "quadrupole_coupling_size_MHz": 1369, "highest_NQR_line_MHz": 282}, "Hf3": {"Vzz_1e21_V_per_m2": -14.6, "asymmetry": 0.77, "isotope": "177Hf", "quadrupole_coupling_size_MHz": 1189, "highest_NQR_line_MHz": 239}, "Hf4": {"Vzz_1e21_V_per_m2": -16.5, "asymmetry": 0.47, "isotope": "177Hf", "quadrupole_coupling_size_MHz": 1344, "highest_NQR_line_MHz": 282}, "Ni": {"Vzz_1e21_V_per_m2": 4.44, "asymmetry": 0.16, "isotope": "61Ni", "quadrupole_coupling_size_MHz": 17.4, "highest_NQR_line_MHz": 8.74}, "Pt1": {"Vzz_1e21_V_per_m2": 27.9, "asymmetry": 0.23, "Vzz_axis": "at 90° to its shortest bond (to Hf)"}, "Pt2": {"Vzz_1e21_V_per_m2": 35.9, "asymmetry": 0.16, "Vzz_axis": "at 47° to its shortest bond (to Hf)"}, "Pt3": {"Vzz_1e21_V_per_m2": 30.9, "asymmetry": 0.03, "Vzz_axis": "at 90° to its shortest bond (to Hf)"}}}, "structure": {"cell": {"a": 5.378, "b": 4.294, "c": 6.258, "beta": 90.55}, "sites": [["Hf", "1a", 0, 0, 0], ["Hf", "1a", 0.2245, 0, 0.5085], ["Hf", "1b", 0.5067, 0.5, 0.8508], ["Hf", "1b", 0.7126, 0.5, 0.3629], ["Ni", "1a", 0.699, 0, 0.637], ["Pt", "1a", 0.5241, 0, 0.1317], ["Pt", "1b", 0.0075, 0.5, 0.7205], ["Pt", "1b", 0.1966, 0.5, 0.2269]], "relaxed_in": "r²SCAN", "starting_structure": "a guess, made by putting other elements into another crystal's structure, and relaxing or resizing it with learned potentials"}, "ground_state": {"method": "r²SCAN", "program": "our DFT code", "energy_above_hull_meV_per_atom": 29, "magnetic_order": "none"}, "notes_on_the_results": {"notes": ["By Löwdin's projections in our DFT code, Pt1's d orbitals hold 8.85 electrons, and dxy + dx²−y² − (dxz + dyz)/2 − dz² is −0.04, with z along the axis of Vzz; Pt2's d orbitals hold 8.84 electrons, and dxy + dx²−y² − (dxz + dyz)/2 − dz² is −0.05, with z along the axis of Vzz; Pt3's d orbitals hold 8.87 electrons, and dxy + dx²−y² − (dxz + dyz)/2 − dz² is −0.05, with z along the axis of Vzz. These counts move charge from anions to cations, so they compare only between sites with like neighbours, and to about 0.03 electron. A positive imbalance makes Vzz more positive, but uneven p orbitals, which aren't counted, often outweigh it.", "The gradient at Pt1, Pt2 and Pt3 is what is left of large parts that cancel.", "The gradient at Ni is less sure than the known error says. In our repeats of gradients over 0.3 × 10²¹ V/m² that passed our other checks, our DFT code's and VASP's sizes differed by over a quarter at 17 of 48 sites of Ni, against 4% of the sites of most other elements.", "At Hf1, Hf2, Hf3, Hf4 and Ni, a coarser mesh of k-points may change the gradient by up to a quarter, or by 0.04 × 10²¹ V/m² where it is small.", "We haven't compared a gradient at Pt1, Pt2 and Pt3 with measurement, so the known error doesn't cover it.", "Where the asymmetry is near 1, Vzz's sign and axis say little."]}, "run_times": {"this_property": ["Our DFT code, r²SCAN single point with electric field gradients (8 atoms, 2,772 k-points): 2.2 min on 16 vCPUs (Intel Xeon).", "Our DFT code, r²SCAN single point with electric field gradients on a coarser k-mesh as a check (8 atoms, 1,200 k-points): 2.7 min on 4 vCPUs (Intel Xeon).", "Our DFT code, r²SCAN single point (8 atoms, 588 k-points): 48 s on 16 vCPUs (AMD EPYC).", "Together these used 59 vCPU-minutes."]}}